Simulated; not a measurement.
{"formula": "MnZr2Se4", "space_group": "C2/m", "property": "surface energy and work function", "of": {"face": "(1 0 0)", "termination": "half a plane of Mn, with 2 Se at 1.53 Å beneath it as cut"}, "method": {"name": "r²SCAN on a slab", "program": "dft", "known_error": "In our r²SCAN tests on four faces of Fe and Ni, work functions were 0.25 to 1.0 eV too low, and Fe's mean surface energy matched measurement; other magnets' are untested."}, "notes": ["The slab was started in the crystal's magnetic order, and no other was tried at the face.", "The surface stress is rough: in our test on one face of a metal, it went from 0.8 to 1.9 N/m with the mesh and the thickness.", "The moments are sizes, for each element's outermost atoms, however deep those lie. Each is within a sphere whose radius is about 0.4 of its atom's shortest bond, so a change in that bond at the face changes the value by that alone.", "The cut leaves half of one plane on each side, and a face that ends in a whole plane can have very different values.", "The cut breaks 12.2 Mn–Se (2.64 to 2.69 Å) and 4.1 Mn–Zr (3.20 Å) bonds per nm², for the two new faces together.", "The slab is bare and stoichiometric. A learned potential (PET-OMat) chose its cut and starting positions, from which r²SCAN relaxed it. A reconstruction may have been missed, and no other thickness was tried.", "The remaining notes are on the crystal's structure and ground state.", "Without a U, r²SCAN can turn an insulating sulfide or selenide with moments into a metal, as r²SCAN did GaV₄S₈ in our tests, though most such metals had no gap in HSE06 either.", "r²SCAN can give a metal moments that are too large, or that the real one lacks, and can choose the wrong order."], "values": {"surface_energy_J_per_m2": 0.52, "work_function_eV": 3.31, "tensile_surface_stress_averaged_over_directions_N_per_m": -0.5, "outer_atoms_move_out_from_slab_middle_A": {"Mn": -0.5}, "moment_within_spheres_of_topmost_atoms_μB": {"Mn": 3.92}, "their_moment_within_spheres_in_the_crystal_μB": {"Mn": 4.16}}, "structure": {"cell": {"a": 14.277, "b": 3.759, "c": 6.527, "beta": 117}, "sites": [["Mn", "2a", 0, 0, 0], ["Zr", "4i", 0.2517, 0, 0.2373], ["Se", "4i", 0.1175, 0, 0.7833], ["Se", "4i", 0.3765, 0, 0.7083]], "relaxed_in": "r²SCAN", "starting_structure": "a calculated one from the Alexandria database", "slab": {"atoms": 56, "thickness_A": 12.7, "surface_cell": {"a": 7.52, "b": 13.05, "gamma": 90.0}}}, "ground_state": {"method": "r²SCAN", "program": "dft", "energy_above_hull_meV_per_atom": 11, "magnetic_order": "antiferromagnetic"}, "run_times": {"this_property": ["The learned potential PET-OMat, first guess at the structure, which DFT may not use (14 atoms): 9 s on 4 vCPUs (Intel Xeon).", "The learned potential PET-OMat, screening and relaxations of candidate slabs, 3 runs (at most 96 atoms): from 96 s (1 face) to 3.5 min (16 faces) on 16 vCPUs (AMD EPYC), summing to 7.4 min.", "r²SCAN relaxation in a fixed cell (14 atoms, 50 k-points, spin-polarised, cell with vacuum, 6 steps): 2.6 min on 4 vCPUs (AMD EPYC 9R45).", "r²SCAN relaxation in a fixed cell, 2 runs (spin-polarised, cell with vacuum): 91 s (56 atoms, 15 k-points, 5 steps) and 11 min (42 atoms, 20 k-points, 7 steps) on 16 vCPUs.", "r²SCAN relaxation in a fixed cell (42 atoms, 20 k-points, spin-polarised, cell with vacuum, 6 steps): 7 s on one H100 GPU.", "r²SCAN single point (14 atoms, 120 k-points, spin-polarised, cell with vacuum): 4.6 min on 4 vCPUs (Intel Xeon 6975P-C).", "r²SCAN single point, 4 runs (spin-polarised): from 84 s (14 atoms, 720 k-points) to 5.3 min (42 atoms, 45 k-points, cell with vacuum) on 16 vCPUs, summing to 14 min.", "r²SCAN single point, 2 runs (spin-polarised): 6 s (42 atoms, 45 k-points, cell with vacuum) and 9 s (28 atoms, 440 k-points) on one H100 GPU.", "Together these used 9.4 vCPU-hours and 23 s of an H100.", "These runs were for 4 cuts of its faces together."]}}